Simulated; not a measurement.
{"molecule": "Cu(NH2)2", "what": "How diamidocopper ionises, takes up an electron and breaks into ions, in the gas", "formula": "H4CuN2", "ligands": {"NH2": "amido"}, "about": "Each species is calculated as one molecule in vacuum, in its lowest form found. Molecules are chosen to fill series, and some have never been made.", "series": ["The ions of M(NH2)2, in the gas", "The ions of Cu(NH2)X, in the gas", "The ions of CuX2, in the gas", "The ions of CuF₂₋ₙ(NH2)ₙ, in the gas", "The ions of CuCl₂₋ₙ(NH2)ₙ, in the gas", "The ions of Cu(NH2)₂₋ₙ(acac)ₙ, in the gas", "Ions by the loss of NH2 from M(NH2)2, in the gas", "Ions by the loss of NH2 from Cu(NH2)X, in the gas", "Ions by the loss of X from Cu(NH2)X, in the gas", "Ions by the loss of X from CuX2, in the gas"], "method": {"program": "PySCF 2.15.1, with density fitting. Our own code converges most of its orbitals, by direct minimisation, moves the atoms, and does some of its sums in a faster order.", "structures": "Relaxed in ωB97X-D3(BJ) and def2-TZVP (def2-SVP on C and H past 12 atoms), with core potentials beyond Kr, and with diffuse s and p functions for an anion. Differences of its forces gave the harmonic vibrations. Hirshfeld's charges and spins rest on spherical, spin-restricted Hartree–Fock atoms in their ground configurations, with fractional fillings.", "search": "A neutral's shapes, conformers and spins were searched with the learned potential OrbMol-v2, and then with DFT. Each ion was relaxed in its likely spins, first in def2-SVP, from the neutral's structure, from forms that the potential proposed and, with up to 8 atoms, from stretched and bent ones. It's the lowest form that any start reached, even if its bonds changed. Other isomers weren't searched for, and may lie lower. For Cu(NH2)2⁺, a low form with other bonds that the search had passed over was then tried in ωB97M-V. Whatever its spin, such a further form is given only if, with the shared terms, it's over 0.05 eV below the first in ωB97M-V, and below it in another functional too.", "energies": "Differences of single points on those structures, with all electrons and scalar relativity (X2C), in x2c-TZVPPall with diffuse s, p and d functions (on H, x2c-TZVPall with a diffuse s). Each electronic state is the lowest found in ωB97X-D3(BJ), and the other methods start from it. Open shells are unrestricted, and so is a singlet where that was found to lower it. The main method is ωB97M-V, whose VV10 term is added after convergence, and B2GP-PLYP is a double hybrid. Each species has the spin that is lowest in ωB97M-V, unless all three other functionals put another lower. PBE0, and r²SCAN more so, tend to spread a hole or an extra electron too widely, which makes such ions too stable. An anion counts only if it holds its electron, in ωB97M-V and at its own structure, since the energy of one that doesn't depends on the basis.", "CCSD(T)": "On BHandHLYP's determinant of the same state, in x2c-QZVPPall with diffuse s to f functions (on H, x2c-TZVPPall with diffuse s and p). The empty orbitals are cut to the natural ones with fillings over about 10⁻⁴, and MP2 adds the rest. The valence is correlated, with the outer core of groups 1 to 12 and the filled d shell of groups 13 and 14. It isn't extrapolated to a complete basis.", "shared_terms": "Every method's value includes the same spin–orbit shift, from two-component X2C with Boettger's screening, in a split-valence basis, with 30% exact and 70% non-collinear Slater exchange, whose spin part is scaled where a transition metal's spin would otherwise change. In tests that scaling itself lowered a state by up to 0.14 eV (2% of an ionisation energy), and which states had it isn't recorded. The shift can also miss much of a degenerate level's lowering, which matters most in small radicals of heavy metals. Adiabatic values and thresholds are for 0 K, with the same unscaled zero-point energies. Vertical ones have none. An affinity is positive where the anion lies below the neutral.", "neutrals_whose_search_was_refined_in_PBE0-D3(BJ)_in_dft": ["Cu(NH2)", "NH2"]}, "checks_against_measurements": ["On 24 measured vertical ionisation energies of transition metals' compounds (d⁰ and d¹⁰ halides and oxides, metallocenes and two carbonyls), ωB97M-V is off by a mean of 0.22 eV (2.3%), which passes the limit of 5% that was set beforehand, as do its trends. It had no case like this one, so this counts as unchecked.", "On 23 measured adiabatic ionisation energies of transition metals' compounds (small oxides, carbonyls, Cp compounds and three monofluorides), ωB97M-V is off by a mean of 0.22 eV (2.9%), which passes the limit of 5% that was set beforehand, as do its trends. It had no case like this one, so this counts as unchecked.", "On 36 measured adiabatic electron affinities of transition metals' compounds (mostly oxides and carbonyls, with only two halides), ωB97M-V is off by a mean of 0.20 eV (9.8%), which passes the limit of 12% that was set beforehand, as do its trends. It had no case like this one, so this counts as unchecked.", "On 14 measured vertical detachment energies (two thirds of them of metal halides' closed-shell anions), ωB97M-V is off by a mean of 0.13 eV (2.7%), but that is too few to judge. It gave no value for 1 more. Its mean signed error is -2.0%, and its largest is 0.22 eV. Its differences between related molecules are 17% off, and 5 of the 5 that are clearly not zero have the right sign. The other methods' mean errors are PBE0-D3(BJ) 11.1% on 14, r²SCAN-D4 15.0% on 14, B2GP-PLYP-D3(BJ) 5.4% on 14, CCSD(T) 1.2% on 14.", "On 16 measured thresholds of dissociative ionisation (of halomethanes, three hydrides and three carbonyls), ωB97M-V is off by a mean of 0.25 eV (2.1%), which passes the limit of 3% that was set beforehand, as do its trends. It had no case like this one, so this counts as unchecked.", "Vertical affinities and the other thresholds have no check of their own."], "check_of_the_search": "120 of these molecules, of up to 25 atoms, were drawn at random and calculated again from other starts, with twice the search. Of 63 main-group ones, 59 kept their ionisation energies and adiabatic affinity within 0.05 eV (about 0.5% of an ionisation energy), and in 1 a value changed by over 0.2 eV or only one search found the ion. Of 57 with a transition metal, 54 kept their ionisation energies and adiabatic affinity within 0.05 eV (about 0.5% of an ionisation energy), and in none a value changed by over 0.2 eV or only one search found the ion.", "check_in_a_second_code": "Psi4 1.11 repeated ωB97M-V's single points for 56 small molecules drawn at random, from its own first guess and with no search for the electronic state. Of 99 adiabatic ionisation energies and affinities, 88 agree within 0.02 eV (about 0.2% of an ionisation energy, or 1% of an affinity), and 9 differ by over 0.1 eV. In 8 of those Psi4's total energies are the higher, as they would be if it stopped in a higher state. The median difference is 0.3 meV. ", "doubts": ["Some of these results are doubtful; see the notes after them."], "ionisation": {"vertical_ionisation_energy": {"eV": {"ωB97M-V": 8.11, "PBE0-D3(BJ)": 8.08, "r²SCAN-D4": 8.05, "B2GP-PLYP-D3(BJ)": 7.29, "CCSD(T)": 8.02}, "agreement": "They agree on its sign, and span 0.82 eV (10% of ωB97M-V's).", "of_which_eV": {"spin–orbit": 0.0}}, "adiabatic_ionisation_energy": {"the_ion_is": "rearranged", "eV": {"ωB97M-V": 7.62, "PBE0-D3(BJ)": 7.83, "r²SCAN-D4": 8.58, "B2GP-PLYP-D3(BJ)": 7.05, "CCSD(T)": 7.69}, "agreement": "They agree on its sign, and span 1.53 eV (20% of ωB97M-V's).", "of_which_eV": {"zero-point": 0.19, "spin–orbit": 0.0}}, "the_ion's_relaxation_from_the_neutral's_structure_in_ωB97M-V_eV": -0.68, "the_orbital_that_is_emptied_in_ωB97M-V": {"percent_on": {"N 2p": 86, "Cu 3d": 14}, "rms_radius_Å": 1.2, "note": "One of the two states is a broken-symmetry singlet, which can make this orbital too local.", "without_that_electron_it_is_a": "singlet"}, "notes": ["Cu(NH2)2⁺ has 1 new N–N contact at a bonding distance (1.44 Å).", "A spectrum is unlikely to show the adiabatic value, since that form is so unlike the neutral, and a barrier may lie between them.", "In the search's def2-SVP, the lowest form with the neutral's bonds is a singlet 0.8 eV higher, which may not be a minimum."]}, "attachment": {"vertical_electron_affinity": {"eV": {"ωB97M-V": 1.38, "PBE0-D3(BJ)": 1.13, "r²SCAN-D4": 0.95, "B2GP-PLYP-D3(BJ)": 2.25, "CCSD(T)": 1.61}, "agreement": "They agree on its sign, and span 1.30 eV (94% of ωB97M-V's).", "of_which_eV": {"spin–orbit": 0.0}}, "adiabatic_electron_affinity": {"eV": {"ωB97M-V": 1.72, "PBE0-D3(BJ)": 1.47, "r²SCAN-D4": 1.29, "B2GP-PLYP-D3(BJ)": 2.56, "CCSD(T)": 1.88}, "agreement": "They agree on its sign, and span 1.27 eV (74% of ωB97M-V's).", "of_which_eV": {"zero-point": 0.06, "spin–orbit": 0.0}}, "anion's_vertical_detachment_energy": {"eV": {"ωB97M-V": 2.49, "PBE0-D3(BJ)": 2.28, "r²SCAN-D4": 2.13, "B2GP-PLYP-D3(BJ)": 3.3, "CCSD(T)": 2.79}, "agreement": "They agree on its sign, and span 1.17 eV (47% of ωB97M-V's).", "of_which_eV": {"spin–orbit": -0.02}}, "the_ion's_relaxation_from_the_neutral's_structure_in_ωB97M-V_eV": -0.27, "the_extra_electron's_orbital_in_the_relaxed_anion_in_ωB97M-V": {"percent_on": {"Cu 3d": 52, "N 2p": 29, "Cu 4s": 16}, "rms_radius_Å": 1.5, "without_that_electron_it_is_a": "doublet"}}, "breaking": {"a_threshold_is": "The least energy that an electron has to bring, for two parts at rest in their lowest forms. An ion can appear later than that, since no barrier or rate of breaking is calculated, and attachment happens only at the molecule's resonances, which aren't calculated either. A negative threshold means that the step gives out energy. To break a bond into neutrals or an ion pair, an electron usually has to excite the molecule first, which can take several eV more than the energy given. Only the breaks that are listed were calculated, and another, such as one within a ligand or the loss of H2 or HX, may need less.", "breaks": [{"parts": [{"species": "Cu(NH2)", "name": "amidocopper", "spins": {"Cu(NH2)": "singlet", "Cu(NH2)⁺": "doublet", "Cu(NH2)⁻": "doublet"}, "in_ωB97M-V_eV": {"adiabatic ionisation energy": 7.88, "adiabatic electron affinity": 0.62}}, {"species": "NH2", "name": "amino radical", "spins": {"NH2": "doublet", "NH2⁺": "triplet", "NH2⁻": "singlet"}, "in_ωB97M-V_eV": {"adiabatic ionisation energy": 11.11, "adiabatic electron affinity": 0.67}}], "thresholds": [{"bond dissociation energy at 0 K": "Cu(NH2)2 → Cu(NH2) + NH2", "eV": {"ωB97M-V": 2.65, "PBE0-D3(BJ)": 2.8, "r²SCAN-D4": 3.12, "B2GP-PLYP-D3(BJ)": 1.9, "CCSD(T)": 2.64}, "agreement": "They agree on its sign, and span 1.22 eV (46% of ωB97M-V's).", "of_which_eV": {"zero-point": -0.19, "spin–orbit": 0.0}}, {"dissociative ionisation": "e⁻ + Cu(NH2)2 → Cu(NH2)⁺ + NH2 + 2 e⁻", "eV": {"ωB97M-V": 10.53, "PBE0-D3(BJ)": 10.65, "r²SCAN-D4": 11.03, "B2GP-PLYP-D3(BJ)": 9.86, "CCSD(T)": 10.59}, "agreement": "They agree on its sign, and span 1.17 eV (11% of ωB97M-V's).", "of_which_eV": {"zero-point": -0.2, "spin–orbit": 0.0}, "dissociation_energy_of_Cu(NH2)2⁺_into_these_in_ωB97M-V_eV": 2.91}, {"dissociative ionisation": "e⁻ + Cu(NH2)2 → Cu(NH2) + NH2⁺ + 2 e⁻", "eV": {"ωB97M-V": 13.76, "PBE0-D3(BJ)": 13.89, "r²SCAN-D4": 14.2, "B2GP-PLYP-D3(BJ)": 12.98, "CCSD(T)": 13.77}, "agreement": "They agree on its sign, and span 1.22 eV (9% of ωB97M-V's).", "of_which_eV": {"zero-point": -0.25, "spin–orbit": 0.0}, "dissociation_energy_of_Cu(NH2)2⁺_into_these_in_ωB97M-V_eV": 6.14}, {"dissociative attachment": "e⁻ + Cu(NH2)2 → Cu(NH2)⁻ + NH2", "eV": {"ωB97M-V": 2.03, "PBE0-D3(BJ)": 2.06, "r²SCAN-D4": 2.27, "B2GP-PLYP-D3(BJ)": 1.24, "CCSD(T)": 1.95}, "agreement": "They agree on its sign, and span 1.03 eV (51% of ωB97M-V's).", "of_which_eV": {"zero-point": -0.22, "spin–orbit": 0.0}, "dissociation_energy_of_Cu(NH2)2⁻_into_these_in_ωB97M-V_eV": 3.75}, {"dissociative attachment": "e⁻ + Cu(NH2)2 → Cu(NH2) + NH2⁻", "eV": {"ωB97M-V": 1.98, "PBE0-D3(BJ)": 2.26, "r²SCAN-D4": 2.59, "B2GP-PLYP-D3(BJ)": 1.26, "CCSD(T)": 1.92}, "agreement": "They agree on its sign, and span 1.33 eV (67% of ωB97M-V's).", "of_which_eV": {"zero-point": -0.2, "spin–orbit": 0.0}, "dissociation_energy_of_Cu(NH2)2⁻_into_these_in_ωB97M-V_eV": 3.7}, {"ion pair": "e⁻ + Cu(NH2)2 → Cu(NH2)⁺ + NH2⁻ + e⁻", "eV": {"ωB97M-V": 9.86, "PBE0-D3(BJ)": 10.11, "r²SCAN-D4": 10.5, "B2GP-PLYP-D3(BJ)": 9.21, "CCSD(T)": 9.87}, "agreement": "They agree on its sign, and span 1.29 eV (13% of ωB97M-V's).", "of_which_eV": {"zero-point": -0.21, "spin–orbit": 0.0}}]}], "notes": ["In ωB97M-V the lowest dissociative ionisation here is e⁻ + Cu(NH2)2 → Cu(NH2)⁺ + NH2 + 2 e⁻, at 10.53 eV. It's the lowest in the other methods too.", "In ωB97M-V the lowest dissociative attachment here is e⁻ + Cu(NH2)2 → Cu(NH2) + NH2⁻, at 1.98 eV. Another is lower in PBE0-D3(BJ), r²SCAN-D4 and B2GP-PLYP-D3(BJ)."]}, "structures": [{"species": "Cu(NH2)2", "spin": "doublet", "⟨S²⟩_in_ωB97M-V": 0.76, "starts_relaxed": {"by the learned potential": 32, "by DFT": 5}, "in_ωB97X-D3(BJ)": {"parts": [{"part": "Cu", "count": 1, "Hirshfeld_charge_e": 0.47, "Hirshfeld_spin": 0.42}, {"part": "NH2", "count": 2, "distances_Å": {"Cu–N": 1.773}, "Hirshfeld_charge_e": -0.24, "Hirshfeld_spin": 0.29}], "angles_degrees": {"N–Cu–N": [180]}, "zero_point_energy_eV": 1.364, "harmonic_wavenumbers_cm⁻¹": "123 181 445 475 492 592 628 666 756 1576 1580 3576 3584 3668 3669", "atoms_Å": "Cu 0.000 0.000 0.000; N 0.540 0.023 -1.689; H 1.138 -0.666 -2.121; H 0.299 0.726 -2.374; N -0.534 -0.030 1.691; H -1.131 0.655 2.131; H -0.289 -0.738 2.368"}}, {"species": "Cu(NH2)2⁺", "spin": "singlet", "spins_relaxed": ["singlet", "triplet"], "starts_relaxed": {"by the learned potential": 52, "by DFT": 9}, "in_ωB97X-D3(BJ)": {"parts": [{"part": "Cu", "count": 1, "Hirshfeld_charge_e": 0.67}, {"part": "NH2", "count": 1, "distances_Å": {"Cu–N": 1.966}, "Hirshfeld_charge_e": 0.2}, {"part": "NH2", "count": 1, "distances_Å": {"Cu–N": 2.8}, "Hirshfeld_charge_e": 0.14}], "angles_degrees": {"N–Cu–N": [29]}, "zero_point_energy_eV": 1.551, "harmonic_wavenumbers_cm⁻¹": "177 284 438 675 941 1108 1191 1302 1416 1673 1701 3454 3514 3532 3612", "atoms_Å": "Cu 0.000 0.000 0.000; N -0.361 -0.345 -1.901; H 0.248 -1.117 -2.168; H -1.314 -0.644 -2.111; N 0.055 0.791 -2.685; H -0.511 1.589 -2.421; H -0.108 0.606 -3.671"}}, {"species": "Cu(NH2)2⁻", "spin": "singlet", "spins_relaxed": ["singlet", "triplet"], "starts_relaxed": {"by the learned potential": 24, "by DFT": 5}, "in_ωB97X-D3(BJ)": {"parts": [{"part": "Cu", "count": 1, "Hirshfeld_charge_e": 0.08}, {"part": "NH2", "count": 2, "distances_Å": {"Cu–N": 1.879}, "Hirshfeld_charge_e": -0.54}], "angles_degrees": {"N–Cu–N": [176]}, "zero_point_energy_eV": 1.301, "harmonic_wavenumbers_cm⁻¹": "158 169 170 450 457 496 579 667 669 1555 1556 3476 3477 3550 3551", "atoms_Å": "Cu 0.000 0.000 0.000; N 0.645 -0.121 -1.760; H 1.606 0.193 -1.870; H 0.110 0.422 -2.434; N -0.741 0.046 1.725; H -0.385 0.800 2.307; H -0.584 -0.802 2.264"}}], "notes_on_the_results": {"doubts": ["The double hybrid lies 0.87 eV outside the other functionals' range for the vertical electron affinity (and over 0.6 eV for the vertical ionisation energy, the anion's vertical detachment energy, the adiabatic electron affinity and 6 thresholds). Either side may be wrong, as where one determinant describes a species badly.", "In ωB97M-V, Cu(NH2)2⁺ at the neutral's structure is a mixture of spins (⟨S²⟩ is 0.91, against 0.00 for a pure singlet), and no energy is corrected for that.", "In B2GP-PLYP-D3(BJ), Cu(NH2)2 at the anion's structure slid away from the electronic state that it started in.", "In r²SCAN-D4 the adiabatic ionisation energy is above the vertical one, by up to 0.34 eV in electronic energy, which a method's own lowest structures and states couldn't give. These are single points on ωB97X-D3(BJ)'s, so at least one of the two values is poor there."]}, "run_times": ["search over shapes, conformers and spins, with the learned potential OrbMol-v2 (7 atoms): 26 s on 4 vCPUs (AMD EPYC).", "ωB97X-D3(BJ) relaxations of a neutral species, with its vibrations, and its single points in four functionals and with spin–orbit coupling, and its ions at that structure, its Hartree–Fock orbitals and its dipole in small fields, in PySCF, 3 runs (3 to 7 atoms): 36 to 537 s each on 4 vCPUs (AMD EPYC).", "CCSD(T) in a quadruple-zeta basis, in PySCF, 6 runs (7 atoms): 54 to 459 s each on 16 vCPUs (AMD EPYC, Intel Xeon).", "search over the ions' shapes, conformers and spins, with the learned potential OrbMol-v2, 3 runs (3 to 7 atoms): 12 to 33 s each on 4 vCPUs (AMD EPYC).", "ωB97X-D3(BJ) relaxations of a cation, with its vibrations, and its single points in four functionals and with spin–orbit coupling, in PySCF, 3 runs (3 to 7 atoms): 22 to 545 s each on 4 vCPUs (AMD EPYC).", "ωB97X-D3(BJ) relaxations of an anion, with its vibrations, and its single points in four functionals and with spin–orbit coupling, in PySCF, 3 runs (3 to 7 atoms): 26 to 407 s each on 4 vCPUs (AMD EPYC).", "ωB97X-D3(BJ) relaxations of a cation, with a single point in ωB97M-V, in PySCF (7 atoms): 17 s on 4 vCPUs (AMD EPYC).", "CCSD(T) in a quadruple-zeta basis, in PySCF, 3 runs (4 atoms): 80 to 165 s each on 8 vCPUs (AMD EPYC, Intel Xeon).", "CCSD(T) in a quadruple-zeta basis, in PySCF, 3 runs (3 atoms): 9 to 10 s each on 4 vCPUs (AMD EPYC).", "a repeat of two charges' ωB97M-V single points, for the orbital between them, in PySCF (7 atoms): 32 s on 4 vCPUs (AMD EPYC)."]}